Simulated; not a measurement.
{"step": "TiI4* + AlH3* → AlH3I* + TiI3*", "face": "Al₃Ti(110)", "about": "Part of a network of reactions for the thermal atomic layer deposition of Al3Ti on itself. The slab was cut from the crystal at rev-vdW-DF2's lattice (a = 3.833, c = 8.610 Å), and is 8.1 Å thick, with its lowest 57% of atoms held and Al outermost. In rev-vdW-DF2 it had the lowest surface energy of 23 endings of 9 low-index faces that aren't polar, each in its smallest cell, at chemical potentials midway between those of the film's equilibria with its two neighbouring solids. In rev-vdW-DF2's tests of this slab with Cl, CO and an adatom, a finer k-mesh than the energies' moved an energy of adsorption by up to 0.03 eV (1.9%), a wider cell (where the site was the same) by 0.007 eV (0.5%), and more held layers by 0.07 eV (4.5%), where the percentages are of those energies' mean size.", "method": "Plane-wave PAW DFT in our DFT code. rev-vdW-DF2 made the structures and vibrations, from starts that learned potentials proposed, and r²SCAN+rVV10, optB88-vdW and RPBE are single points on those structures. optB88-vdW is close kin to rev-vdW-DF2, so their agreement shows little, and RPBE has no dispersion, so it binds large fragments too weakly. A star marks what is adsorbed. Each fragment is alone in its cell on a clean face, where a film that grows is crowded and rough. Energies are electronic, with no zero-point energy unless they say so. The slab is Al66Ti18, with its lowest 48 atoms held, in a cell of 1.40 nm² by 25 Å, with a dipole correction. Its k-mesh is 2×2 shifted for structures and 3×3 shifted for energies, which are extrapolated from a Gaussian smearing of 0.2 eV. Each energy had a search for lower electronic states. rev-vdW-DF2's also tested for a magnet, and the other methods have spin only where it found one. Wavenumbers are with the slab held still, so by the reduced mass the stretch of a bond to one of its atoms is too low, by up to about half where that atom is much the lighter. Reactants and products are each at their lowest found, and apart, from runs that aren't among those timed here. For a metal complex that any cycle doses, a whole silane, H2, O2, O3 and N2O, that is only among the forms in which it lands from the gas. Atoms count as bonded within 1.22 times the sum of their covalent radii plus 0.1 Å, and hollows of different stacking aren't told apart.", "search": "The learned potential PET-MAD began 18 scans and 40 guesses with the bonds half made, and refined the lowest, which it also tried at 24 other places. Another learned potential climbed from 32 copies of the lowest tops. DFT tried 3 of the lowest paths, and a lower one may exist. Moves between sites and conformers are taken to be faster than the step. One calculator jumped between all these structures, which is the likely cause of any warning on its trajectory's energy.", "known_errors": ["Against 15 barriers of small molecules on Ru, Rh, Ir and NiAl, derived from measurements (three are those of functionals that match molecular beams, one of them RPBE), the mean absolute error was 0.41 eV (46% of the mean size) in rev-vdW-DF2, 0.50 (55%) in r²SCAN+rVV10, 0.35 (39%) in optB88-vdW and 0.16 (18%) in RPBE. On average rev-vdW-DF2 put the 7 from the gas 0.56 eV (77%) too low, the 5 splittings on the surface 0.29 eV (31%) too low and the 3 recombinations 0.28 eV (22%) too high. In rev-vdW-DF2, 29 differences between them of over 0.2 eV (0.87 on average) were 58% off, and 86% had the right sign. So rev-vdW-DF2 missed our pass mark (0.2 eV and 25%, with differences under 50% off and 85% right in sign). RPBE met it. Trends between faces are barely tested. No measured case had a halogen, a precursor or a large ligand, or was on Mo or a silicide.", "In all 26 whole reactions that were checked against tabulated enthalpies (of metal halides, carbonyls and RuO₄), all four methods put the way from the gaseous precursor to the film too far uphill, by a mean 1.6 to 1.9 eV a molecule (47% to 57% of the mean size). Their spread doesn't show this error, and how it's shared among the steps is unknown.", "A random 162 steps were searched again on PET-MAD alone, about three times as hard and from another seed. In rev-vdW-DF2 its top was over 0.1 eV lower (about 14% of a typical barrier) in 24, and that much higher in 11. Only 10 of the lower ones were converged saddles that lead to the products, and those were at most 0.5 eV lower.", "As a test of the program alone, VASP made r²SCAN+rVV10 single points on the same structures for 1099 steps of smaller fragments without spin. Its barriers differed from our DFT code's by a mean 0.004 eV (0.6% of their mean size), and by at most 0.03."], "outcome": "In DFT a rough band between a minimum of the reactants and one of the products showed no saddle above both, so the top is the highest minimum on it.", "top_above_the_reactants_eV": {"optB88-vdW": 0.54, "RPBE": 0.71}, "reaction_energy_eV": {"rev-vdW-DF2": -0.13, "r²SCAN+rVV10": -0.1, "optB88-vdW": -0.06, "RPBE": -0.15, "range": "0.09 eV, 82% of their mean size (0.07 eV without RPBE)", "signs": "agree"}, "rates": {"about": "By transition-state theory, at kT/h over the highest in free energy of the top and the two sides, with no tunnelling, diffusion or count of equivalent paths. Where two fragments meet, a constant is per site, and is to be multiplied by both coverages. The adsorbate's atoms vibrate harmonically on a rigid slab, with imaginary modes and those under 50 cm⁻¹ raised to that, which understates the entropy of what is loosely bound.", "°C": [200, 300, 400], "forward": {"rev-vdW-DF2_zero_point_change_to_the_top_eV": -0.02, "rev-vdW-DF2_prefactor_over_the_top_at_300_°C_per_s": "3.0e+13", "log10_rate_constant_per_s": {"rev-vdW-DF2": [7.9, 9.0, 9.8], "r²SCAN+rVV10": [7.9, 9.0, 9.8], "optB88-vdW": [7.8, 8.9, 9.7], "RPBE": [6.1, 7.5, 8.5], "range": [1.8, 1.5, 1.3], "range_without_RPBE": [0.1, 0.1, 0.1]}}, "backward": {"rev-vdW-DF2_zero_point_change_to_the_top_eV": -0.01, "rev-vdW-DF2_prefactor_over_the_top_at_300_°C_per_s": "1.4e+13", "log10_rate_constant_per_s": {"rev-vdW-DF2": [6.1, 7.4, 8.4], "r²SCAN+rVV10": [6.4, 7.7, 8.6], "optB88-vdW": [6.7, 7.9, 8.8], "RPBE": [4.0, 5.7, 6.9], "range": [2.7, 2.2, 1.9], "range_without_RPBE": [0.6, 0.5, 0.4]}}}, "in_rev-vdW-DF2": {"apart": {"TiI4*": "Ti to 4 Al and 1 Ti; I to 1 Al (×4)", "AlH3*": "Al to 2 Al and 1 Ti; H to 1 Al (×2)", "AlH3I*": "Al to 2 Al and 1 Ti; H to 1 Al (×2); H to 1 Al and 1 Ti", "TiI3*": "Ti to 4 Al and 1 Ti; I to 1 Al (×2); I to 2 Al"}, "along_the_path": {"before": {"eV_against_the_top_on_the_structures_mesh": 0.0, "parting_Ti1–I3_Å": 2.9, "forming_I3–Al6_Å": 3.75, "bonded": "Ti to 5 Al; I to 1 Al (×3); I to 2 Al; Al to 2 Al and 1 Ti; H to 1 Ti; H to 1 Al"}, "top": {"eV_against_the_top_on_the_structures_mesh": 0.0, "parting_Ti1–I3_Å": 2.9, "forming_I3–Al6_Å": 3.75, "bonded": "Ti to 5 Al; I to 1 Al (×3); I to 2 Al; Al to 2 Al and 1 Ti; H to 1 Ti; H to 1 Al"}, "after": {"eV_against_the_top_on_the_structures_mesh": -0.14, "parting_Ti1–I3_Å": 4.4, "forming_I3–Al6_Å": 2.68, "bonded": "Ti to 5 Al; I to 2 Al; I to 1 Al (×3); Al to 2 Al and 1 Ti; H to 1 Al and 1 Ti; H to 1 Al"}}, "at_the_top": {"bonds_to_the_slab_Å": {"Ti1–Al(s)": [2.79, 2.92, 2.98, 3.03, 3.05], "I2–Al(s)": [2.74], "I3–Al(s)": [2.78], "I4–Al(s)": [2.73], "I5–Al(s)": [2.78, 3.2], "Al6–Al(s)": [2.62, 2.63], "Al6–Ti(s)": [2.86], "H7–Ti(s)": [1.88], "H9–Al(s)": [1.77]}, "own_bonds_Å": {"Ti1–I2": 2.89, "Ti1–I3": 2.9, "Ti1–I4": 2.89, "Ti1–I5": 2.95, "Al6–H7": 1.77, "Al6–H8": 1.58, "Al6–H9": 1.74}, "bader_charge_e": "not given, as its basins were doubtful", "work_function_eV": {"clean": 4.3, "with_it": 4.62}, "d_band_centre_of_the_bonded_atoms_when_clean_eV": 1.23, "moment_of_the_cell_μB": 0.83, "largest_move_of_a_slab_atom_Å": 0.18, "wavenumbers_cm-1": "16 20 30 40 68 72 73 78 82 87 96 97 124 168 183 185 199 245 331 389 452 486 1016 1240 1270 1305 1897", "structure_Å": "Ti1 0.00 0.00 1.61; I2 -1.65 2.03 2.82; I3 1.73 -2.04 2.73; I4 -2.02 -1.77 2.68; I5 2.14 1.78 2.59; Al6 -0.17 -5.06 1.60; H7 -0.04 -3.61 0.59; H8 -0.75 -4.86 3.06; H9 1.23 -6.08 1.78; Al(s) -0.13 0.05 -1.18; Al(s) 1.27 -2.07 -0.01; Al(s) -1.47 2.21 0.09; Al(s) -1.51 -2.08 0.01; Al(s) 1.20 2.21 0.00; Al(s) 3.95 2.16 -0.02; Ti(s) -0.14 -4.31 -1.16; Al(s) -1.58 -6.58 -0.03; Al(s) 1.34 -6.57 0.09"}}, "doubts": ["Some of these results are doubtful; see the notes after them."], "notes_on_the_results": {"doubts": ["TiI4* has a moment in r²SCAN+rVV10 that differs from rev-vdW-DF2's by over 2 μB, so that energy may include the slab's own magnetism.", "The top has a moment in r²SCAN+rVV10 that differs from rev-vdW-DF2's by over 2 μB, so that energy may include the slab's own magnetism."]}, "run_times": ["a search for a fragment's poses with the learned potential PET-MAD (89 atoms): 531 s on 16 vCPUs (AMD EPYC).", "a search for a step's saddles with the learned potential PET-MAD (93 atoms): 1,664 s on 16 vCPUs (Intel Xeon).", "rev-vdW-DF2 search for a saddle and its ends in our DFT code, with the learned potential PET-MAD choosing the steps, 2 runs (93 atoms): 227 to 1,478 s each on 16 vCPUs (AMD EPYC).", "rev-vdW-DF2 relaxation of a slab in our DFT code (84 atoms): 22 s on 16 vCPUs (AMD EPYC).", "rev-vdW-DF2 single point on a slab in our DFT code, with a search for lower electronic states, 3 runs (84 to 93 atoms): 16 to 228 s each on 16 vCPUs (AMD EPYC).", "r²SCAN+rVV10 single point on a slab in our DFT code, with a search for lower electronic states, 2 runs (84 to 93 atoms): 87 to 3,025 s each on 16 vCPUs (AMD EPYC, Intel Xeon).", "optB88-vdW single point on a slab in our DFT code, with a search for lower electronic states, 2 runs (84 to 93 atoms): 23 to 163 s each on 16 vCPUs (AMD EPYC).", "RPBE single point on a slab in our DFT code, with a search for lower electronic states, 2 runs (84 to 93 atoms): 21 to 317 s each on 16 vCPUs (AMD EPYC, Intel Xeon).", "searches for saddles and their ends with a learned potential, and not DFT (93 atoms): 9 s on one shared H100.", "rev-vdW-DF2 force constants of an adsorbate by finite differences in our DFT code, 2 runs (93 atoms): 889 to 1,343 s each on 16 vCPUs (AMD EPYC, Intel Xeon)."]}